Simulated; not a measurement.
{"formula": "RbU(PO4)2", "space_group": "P-3m1", "property": "magnetic ordering temperature, exchange couplings and magnons", "method": {"name": "r²SCAN+U (U = 1 eV on uranium) fit to collinear orders' energies, with a classical Monte Carlo", "program": "The DFT code and UppASD 6.0.2", "known_error": "Our tests had too few crystals with such spins to give its error."}, "notes": ["These values belong to the calculated collinear order, which may well not be the real one, and another order would have others.", "The couplings are from the energies of collinear orders, with the relaxed crystal held. 6 runs were made, in cells of up to 24 atoms. The k-meshes have 24 to 36 points.", "The Curie–Weiss temperature is much rougher than an ordering temperature, and can have the wrong sign where couplings compete.", "With the same couplings, quantum spins S would have mean-field and Curie–Weiss temperatures (S + 1)/S times as large as these classical ones.", "With a U the couplings and magnons may still be too strong. Classical spins order too low, which can hide that in the temperature.", "The remaining notes are on the crystal's structure and ground state.", "The ground state's moments on uranium are the spins alone, without the orbital moments that spin–orbit coupling brings. The real moments on uranium, and their order, may be quite different, or they may vanish.", "In our tests on UO₂, CeO₂ and CeF₃, the gap in r²SCAN+U was about 1 to 3 eV too narrow (against the measured gaps in Chen and Kaltsoyannis, J. Phys. Chem. C 126, 11426, 2022; Lukens et al., Chemical Science, 2023; and Itoh et al., Journal of Luminescence, 2009).", "With spin–orbit coupling a gap in r²SCAN+U is usually too narrow, so it needn't be nearer the real one than the gap without.", "r²SCAN+U can choose the wrong magnetic order, or give one to a crystal that really has none."], "caution": "Some of these results are doubtful; see the notes after them.", "structure": {"cell": {"a": 5.452, "c": 8.292}, "sites": [["Rb", "1a", 0, 0, 0], ["U", "1b", 0, 0, 0.5], ["P", "2d", "1/3", "2/3", 0.271], ["O", "2d", "1/3", "2/3", 0.0931], ["O", "6i", 0.1813, 0.8187, 0.3455]], "relaxed_in": "r²SCAN+U (U = 1 eV on uranium)", "starting_structure": "a calculated one from the Alexandria database"}, "values": {"curie_temperature_K": null}, "ground_state": {"method": "r²SCAN+U", "program": "dft", "energy_above_hull_meV_per_atom": 11, "magnetic_order": "ferromagnetic", "kind_of_order_is_decided_in_this_method": false}, "notes_on_the_results": {"notes": ["Because of the f moments of U, none of the figures below is given as a value.", "They are fitted to E = −Σ J e·e over pairs of unit vectors, so a positive J favours parallel spins. There are 2 couplings, out to 8.3 Å, which take in those of longer bonds. The fit misses the energies by 0.00 meV per spin, where those energies span 0.20 meV per spin. The spins are U 1.0 μB, by the orders' net moments. Spin–orbit coupling is left out, and the functional describes the f moments of U badly, so what follows may be far from the truth. One of the orders lies 0.20 meV per spin below the calculated order.", "The chief couplings in meV, each with the first atom's number of such neighbours: U–U −0.05 (6 at 5.45 Å), 0.00 (2 at 8.29 Å).", "All of one atom's couplings add up to: U −0.30 meV.", "Cooled in UppASD, the model ends in a spiral with a period of about 7.3 Å, 0.23 meV per spin below this order. In that state the U–U pairs at 5.45 Å that are parallel in this order have a mean cosine of −0.50, and the U–U pairs at 8.29 Å that are parallel in this order have a mean cosine of −1.00.", "In a classical Monte Carlo (UppASD) the cooled state orders at 0.22 K, against 0.59 K in mean field. That state isn't the collinear order that was calculated. The Curie–Weiss temperature is −1.2 K for these classical spins.", "The remaining notes are on the crystal's structure and ground state.", "The magnetic order is undecided, since the lowest states are too close to rank with confidence.", "The gap depends on the order: in r²SCAN+U and on the same k-points, another state, with opposed spins and no net moment, has a gap that is 0.06 eV wider."]}, "run_times": {"this_property": ["r²SCAN+U single point, 6 runs (24 atoms, spin-polarised): from 40 s (36 k-points) to 83 s (24 k-points) on 4 vCPUs (Intel Xeon), summing to 6.0 min.", "UppASD, classical Heisenberg Monte Carlo temperature scan with the model's ground state (1 spin and 4 couplings per cell, supercells of some thousands of spins): 22 s on 16 vCPUs (Intel Xeon).", "Together these used 30 vCPU-minutes."]}}